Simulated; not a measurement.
{"formula": "BaAg2GeSe3S", "space_group": "P1", "property": "spin–orbit splittings at the band edges", "method": {"name": "r²SCAN with spin–orbit coupling", "program": "dft", "known_error": "In our tests on 11 semiconductors with no atom heavier than tellurium, r²SCAN's split-off energies were typically 5% under the measured ones (in Carrier and Wei, arXiv:cond-mat/0403409), while its gaps are usually too narrow, and its spin splittings have had only one test against measurement (Sakano et al., arXiv:1205.3005)."}, "notes": ["The bands, and so the gap, were made self-consistent with spin–orbit coupling, with no atom moved.", "Coordinates of k are in the reciprocal axes of the conventional cell.", "The remaining notes are on the crystal's structure and ground state.", "r²SCAN+rVV10 puts Cu's and Ag's filled d levels too high, so such a compound's gap is typically 0.6 to 1.1 eV too narrow, and can close."], "caution": "Some of these results are doubtful; see the notes after them.", "structure": {"cell": {"a": 6.412, "b": 6.456, "c": 6.472, "alpha": 112.32, "beta": 114.46, "gamma": 101.35}, "sites": [["Ag", "1a", 0, 0, 0], ["Ag", "1a", 0.3587, 0.3601, 0.9683], ["Ba", "1a", 0.1812, 0.6716, 0.4926], ["Ge", "1a", 0.6652, 0.178, 0.4909], ["Se", "1a", 0.0225, 0.5324, 0.8766], ["Se", "1a", 0.6435, 0.1465, 0.1062], ["Se", "1a", 0.7098, 0.8253, 0.4944], ["S", "1a", 0.3199, 0.1973, 0.4829]], "relaxed_in": "r²SCAN+rVV10", "starting_structure": "a calculated one from the Open Quantum Materials Database"}, "values": {"r²SCAN_gap_without_the_coupling_eV": 0.6, "r²SCAN_gap_with_the_coupling_eV": 0.6, "valence_top_at": "zone-boundary point k = (0.5, 0.5, −0.5)", "conduction_bottom_at": "zone-boundary point k = (0.5, 0.5, −0.5)", "valence_spin_splitting_meV": 0, "valence_spin_splitting_coefficient_α_eV_Å": "under 0.05", "conduction_spin_splitting_meV": 0, "conduction_spin_splitting_coefficient_α_eV_Å": 0.09}, "ground_state": {"method": "r²SCAN+rVV10", "program": "dft", "energy_above_hull_meV_per_atom": 3, "magnetic_order": "none"}, "notes_on_the_results": {"notes": ["r²SCAN's gap with the coupling, 0.60 eV, is well under HSE06's with spin–orbit coupling, 1.13, which can make the spin splittings many times too large.", "Without the coupling, neither edge is a threefold level that lies clear of the other bands, so no split-off energy is given.", "Spins at the valence edge: the band's two branches lie within 1 meV of each other. Near the zone-boundary point k = (0.5, 0.5, −0.5) they have no splitting that is linear in k, or one with a coefficient under 0.05 eV Å. The fit gives about 0.031, which is too small to be resolved here.", "Spins at the conduction edge: the band's two branches lie within 1 meV of each other. Near the zone-boundary point k = (0.5, 0.5, −0.5) they part by 2αk, with a linear coefficient α of 0.09 eV Å roughly along [1 1 3], under 0.05 roughly along [3 1 1], and next to nothing at right angles to both. The spins mix Rashba's pattern with Dresselhaus's. Their component along any one axis makes up at most 81% of their squared length, with each direction of k weighted by its splitting squared. Rashba's pattern makes up 38% of the spins' squared length, with the same weights."]}, "run_times": {"this_property": ["r²SCAN single point (8 atoms, 4×4×4 k-mesh): 15 s on 4 vCPUs (AMD EPYC).", "r²SCAN single point (8 atoms, 6×6×6 k-mesh): 13 s on 16 vCPUs (AMD EPYC).", "r²SCAN single point with band energies (8 atoms, 5×5×5 k-mesh, bands at 373 k-points): 25 s on 16 vCPUs (AMD EPYC).", "r²SCAN single point with band energies (8 atoms, 5×5×5 k-mesh, bands at 38 k-points): 31 s on 4 vCPUs (AMD EPYC).", "r²SCAN+SOC single point with band energies (8 atoms, 80 k-points, with a search for the band edges over many further k-points): 66 s on 16 vCPUs (AMD EPYC).", "Together these used 31 vCPU-minutes."]}}